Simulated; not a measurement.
{"material": "Pt(111) on Ga₂O₃(010) (β-gallia structure)", "family": "metal films on oxides and halides", "design": {"metal": "Pt(111)", "substrate": "Ga2O3(010)"}, "interface": "Pt(111) on Ga₂O₃(010) (β-gallia structure)", "metal_structure": "fcc", "model": "A clean film on a clean face, at 0 K. It is strained to a common cell with at least six of its atoms to a layer, and never to a smaller one or a multiple of that, even where the two lattices match, so it usually meets the face at many different sites. The work of adhesion is the work to part them, or twice the metal's surface energy if that is less. The contact angle follows from it by the Young–Dupré equation.", "method": "r²SCAN+rVV10 with PAW at 450 eV, in the DFT code. The learned potential PET-MAD searched for the face's reconstruction and the film's placing, and DFT relaxed the lowest that it found, with the ceramic's lower half held and the film's outer layers rigid. There is no dipole correction. Each material's crystal and surface energy, and an insulator's band edges, were calculated once beforehand, and aren't among this design's timed runs.", "check_against_measurements": {"summary": "The work of adhesion was compared with published wetting, mostly read at second hand (Harding 1970, Ogino 1973, Li 1992, Gladkikh 2015, and others). Nearly all is of liquid drops, whose works were divided by 0.78, the median ratio of the liquids' measured tensions to the calculated surface energies. On 46 pairs, changes were 0.73 J/m² off, against 0.84 for predicting none, but changes of substrate alone were no better than predicting none, and Fe, Co and Ni on silica came out about 1 J/m² too low. So the least change is supported only for a change of metal. A single contact angle, fitted to all pairs, does better, at 0.60. Pairs that reacted in the laboratory were left out, though some are allowed here, such as Ti on MgO. The angle was not scored, and the height and the barrier are unchecked. Three pairs that were found later, on Y₂O₃ and BaTiO₃, were missed by 0.4 to 0.6 J/m², and leave those figures nearly as they are. Only 16 of the listed crystals were compared, so the rest are unchecked, as are films of Sb, Bi and compounds.", "properties": {"work of adhesion": {"bar": "missed, with an error in a change of 0.73 J/m² where at most 0.45 was allowed, and 73% of signs right where 80% were needed", "least_change_taken_as_resolved": "0.8 J/m²"}}, "failed": {"a work of adhesion's change between two substrates": "an error in a change of 0.68 J/m², against a bar of 0.45 and 0.60 for predicting no change"}}, "work_of_adhesion_J_per_m2": 1.77, "work_to_part_J_per_m2": 1.77, "work_to_part_before_sides_relax_J_per_m2": 2.67, "work_to_part_by_PET_MAD_J_per_m2": 1.33, "contact_angle_degrees": 99, "metal_surface_energy_J_per_m2": 2.1, "ceramic_surface_energy_mean_of_both_faces_J_per_m2": 2.01, "first_layer_above_highest_ceramic_atom_angstrom": 2.06, "first_layer_to_nearest_ceramic_atom": {"Pt–Ga": {"least_angstrom": 2.38, "mean_angstrom": 2.76}, "Pt–O": {"least_angstrom": 2.09, "mean_angstrom": 2.56}}, "area_angstrom2": 137.4, "film_principal_strains": [0.0437, -0.0135], "angle_as_laid_between_film_shortest_in_plane_bond_and_face_shortest_repeat_degrees": 0.0, "k_mesh": [4, 1, 1], "electron_barrier_with_HSE06_edges_eV": 1.64, "ceramic_HSE06_gap_on_its_mesh_eV": 4.26, "barrier_range_over_the_middle_atoms_eV": 0.88, "barrier_definition": "The bulk's HSE06 conduction edge, lined up on the electrostatic potential at the slab's middle atoms, less the slab's r²SCAN+rVV10 Fermi level. The range is the span of those atoms' line-ups. That span is between single sites of a thin, relaxed slab, and isn't the mean's error. In 101 test designs the innermost atoms alone moved the mean by at most about 0.25 eV.", "bulk_HSE06_and_r2SCAN_edges_seconds_on_16_CPUs": 66, "structure_relaxed_by_PET_MAD": {"cell_angstrom": [[-1.368, 5.63, 0.0], [-23.037, -5.63, 0.0], [0.0, 0.0, 27.632]], "elements": ["Ga", "Ga", "Ga", "Ga", "Ga", "Ga", "Ga", "Ga", "O", "O", "O", "O", "O", "O", "O", "O", "O", "O", "O", "O", "Ga", "Ga", "Ga", "Ga", "Ga", "Ga", "Ga", "Ga", "O", "O", "O", "O", "O", "O", "O", "O", "O", "O", "O", "O", "Ga", "Ga", "Ga", "Ga", "Ga", "Ga", "Ga", "Ga", "O", "O", "O", "O", "O", "O", "O", "O", "O", "O", "O", "O", "Ga", "Ga", "Ga", "Ga", "Ga", "Ga", "Ga", "Ga", "O", "O", "O", "O", "O", "O", "O", "O", "O", "O", "O", "O", "Ga", "Ga", "Ga", "Ga", "Ga", "Ga", "Ga", "Ga", "O", "O", "O", "O", "O", "O", "O", "O", "O", "O", "O", "O", "Ga", "Ga", "Ga", "Ga", "Ga", "Ga", "Ga", "Ga", "O", "O", "O", "O", "O", "O", "O", "O", "O", "O", "O", "O", "Pt", "Pt", "Pt", "Pt", "Pt", "Pt", "Pt", "Pt", "Pt", "Pt", "Pt", "Pt", "Pt", "Pt", "Pt", "Pt", "Pt", "Pt", "Pt", "Pt", "Pt", "Pt", "Pt", "Pt", "Pt", "Pt", "Pt", "Pt", "Pt", "Pt", "Pt", "Pt", "Pt", "Pt", "Pt", "Pt", "Pt", "Pt", "Pt", "Pt", "Pt", "Pt", "Pt", "Pt", "Pt", "Pt", "Pt", "Pt", "Pt", "Pt", "Pt", "Pt", "Pt", "Pt", "Pt", "Pt", "Pt", "Pt", "Pt", "Pt", "Pt", "Pt", "Pt", "Pt", "Pt", "Pt", "Pt", "Pt", "Pt", "Pt", "Pt", "Pt", "Pt", "Pt", "Pt", "Pt", "Pt", "Pt", "Pt", "Pt"], "positions_angstrom": [[-5.7, 4.509, 5.843], [-16.534, -1.121, 5.843], [-7.867, 1.117, 5.842], [-18.702, -4.513, 5.842], [-2.08, 0.945, 5.85], [-14.282, 0.945, 5.85], [-10.122, -0.947, 5.85], [-22.324, -0.947, 5.85], [-4.823, 3.044, 5.566], [-15.657, -2.587, 5.566], [-8.747, 2.581, 5.566], [-19.581, -3.049, 5.566], [-24.006, -1.414, 5.524], [-11.804, -1.414, 5.524], [-12.6, 1.412, 5.524], [-0.398, 1.412, 5.524], [-8.323, -0.578, 5.501], [-20.525, -0.578, 5.501], [-3.879, 0.574, 5.5], [-16.081, 0.574, 5.5], [-11.604, 1.645, 7.02], [-22.439, -3.985, 7.02], [-1.965, 3.984, 7.02], [-12.8, -1.646, 7.02], [-8.916, 3.665, 7.067], [-19.751, -1.966, 7.067], [-4.653, 1.963, 7.068], [-15.488, -3.667, 7.068], [-10.246, 0.399, 7.186], [-22.448, 0.399, 7.186], [-1.957, -0.401, 7.186], [-14.159, -0.401, 7.186], [-6.508, 1.296, 7.074], [-18.71, 1.296, 7.074], [-5.693, -1.298, 7.073], [-17.896, -1.298, 7.073], [-2.647, 2.23, 7.177], [-14.849, 2.23, 7.177], [-9.554, -2.232, 7.177], [-21.756, -2.232, 7.177], [-4.714, -1.15, 8.649], [-16.916, -1.15, 8.649], [-7.489, 1.15, 8.649], [-19.691, 1.15, 8.649], [-2.152, 0.874, 8.649], [-14.354, 0.874, 8.649], [-10.05, -0.874, 8.649], [-22.253, -0.874, 8.649], [-4.843, 3.133, 8.649], [-15.678, -2.498, 8.649], [-8.727, 2.498, 8.649], [-19.561, -3.133, 8.649], [-1.057, 4.171, 8.649], [-11.892, -1.46, 8.649], [-12.513, 1.46, 8.649], [-23.347, -4.171, 8.649], [-8.061, -0.622, 8.649], [-20.263, -0.622, 8.649], [-4.141, 0.622, 8.649], [-16.343, 0.622, 8.649], [-11.483, 1.605, 10.169], [-22.327, -3.899, 10.147], [-2.068, 3.995, 10.172], [-12.912, -1.719, 10.14], [-8.9, 3.644, 10.162], [-19.788, -1.921, 10.119], [-4.658, 1.935, 10.095], [-15.486, -3.71, 10.095], [-10.234, 0.259, 10.219], [-22.46, 0.375, 10.198], [-1.948, -0.292, 10.18], [-14.149, -0.367, 10.149], [-6.494, 1.322, 10.185], [-18.718, 1.374, 10.209], [-5.728, -1.337, 10.18], [-17.954, -1.316, 10.165], [-2.658, 2.23, 10.124], [-14.86, 2.154, 10.158], [-9.508, -2.256, 10.225], [-21.735, -2.138, 10.192], [-4.712, -1.107, 11.727], [-16.964, -1.168, 11.731], [-7.4, 1.072, 11.794], [-19.67, 1.289, 11.819], [-2.182, 0.957, 11.645], [-14.359, 0.724, 11.697], [-10.01, -0.982, 11.728], [-22.325, -0.619, 11.834], [-4.876, 3.182, 11.551], [-15.696, -2.466, 11.567], [-8.625, 2.418, 11.688], [-19.511, -2.969, 11.713], [-1.091, 4.319, 11.74], [-11.852, -1.547, 11.662], [-12.54, 1.341, 11.688], [-23.409, -4.065, 11.651], [-8.009, -0.696, 11.769], [-20.332, -0.432, 11.815], [-4.168, 0.652, 11.595], [-16.36, 0.589, 11.616], [-11.59, 1.463, 13.248], [-22.615, -3.693, 13.251], [-2.18, 4.121, 13.224], [-12.81, -1.795, 13.191], [-8.84, 3.586, 13.148], [-19.777, -1.749, 13.133], [-4.592, 2.012, 12.965], [-15.434, -3.704, 12.945], [-10.238, 0.207, 13.224], [-22.56, 0.754, 13.22], [-2.228, -0.302, 13.138], [-14.273, -0.672, 13.09], [-6.262, 1.228, 13.249], [-18.609, 1.711, 13.282], [-5.594, -1.591, 13.266], [-17.984, -1.031, 13.244], [-2.736, 2.366, 12.961], [-14.894, 2.077, 13.074], [-9.434, -2.458, 13.187], [-21.805, -1.976, 13.232], [-8.25, 2.004, 15.382], [-8.905, 4.783, 15.4], [-10.851, 2.954, 15.399], [-12.735, 0.922, 15.352], [-11.473, 5.668, 15.32], [-13.466, 3.717, 15.452], [-15.442, 1.816, 15.245], [-17.384, -0.605, 15.219], [-16.091, 4.742, 15.163], [-18.193, 2.234, 15.349], [-20.012, 0.162, 15.44], [-21.981, -1.73, 15.401], [-20.775, 3.038, 15.432], [-22.56, 0.966, 15.349], [-24.614, -0.861, 15.462], [-26.664, -2.714, 15.37], [-25.271, 1.974, 15.345], [-27.202, 0.096, 15.144], [-6.26, 3.955, 15.241], [-6.995, 6.682, 15.314], [-6.656, 2.139, 17.652], [-7.361, 4.955, 17.659], [-9.325, 3.021, 17.667], [-11.28, 1.055, 17.644], [-10.031, 5.846, 17.636], [-11.97, 3.871, 17.691], [-13.956, 1.893, 17.652], [-15.91, -0.151, 17.457], [-14.666, 4.731, 17.646], [-16.582, 2.679, 17.51], [-18.482, 0.658, 17.657], [-20.476, -1.332, 17.689], [-19.18, 3.478, 17.649], [-21.162, 1.479, 17.656], [-23.112, -0.485, 17.672], [-25.11, -2.453, 17.673], [-23.803, 2.317, 17.64], [-25.802, 0.388, 17.64], [-27.793, -1.555, 17.523], [-28.44, 1.195, 17.483], [-5.117, 2.468, 19.866], [-5.801, 5.283, 19.866], [-7.762, 3.312, 19.866], [-9.724, 1.342, 19.866], [-8.446, 6.128, 19.866], [-10.408, 4.157, 19.866], [-12.37, 2.186, 19.866], [-14.331, 0.216, 19.866], [-13.054, 5.002, 19.866], [-15.015, 3.031, 19.866], [-16.977, 1.06, 19.866], [-18.939, -0.91, 19.866], [-17.661, 3.876, 19.866], [-19.623, 1.905, 19.866], [-21.584, -0.066, 19.866], [-23.546, -2.036, 19.866], [-22.268, 2.75, 19.866], [-24.23, 0.779, 19.866], [-26.192, -1.192, 19.866], [-26.876, 1.623, 19.866], [-8.188, 1.717, 22.132], [-8.872, 4.532, 22.132], [-10.834, 2.562, 22.132], [-12.796, 0.591, 22.132], [-11.518, 5.377, 22.132], [-13.48, 3.406, 22.132], [-15.441, 1.436, 22.132], [-17.403, -0.535, 22.132], [-16.125, 4.251, 22.132], [-18.087, 2.28, 22.132], [-20.048, 0.31, 22.132], [-22.01, -1.661, 22.132], [-20.732, 3.125, 22.132], [-22.694, 1.154, 22.132], [-24.656, -0.816, 22.132], [-26.618, -2.787, 22.132], [-25.34, 1.999, 22.132], [-27.302, 0.028, 22.132], [-6.227, 3.688, 22.132], [-6.911, 6.503, 22.132]]}, "structure_relaxed_by_DFT": {"cell_angstrom": [[-1.368, 5.63, 0.0], [-23.037, -5.63, 0.0], [0.0, 0.0, 27.632]], "elements": ["Ga", "Ga", "Ga", "Ga", "Ga", "Ga", "Ga", "Ga", "O", "O", "O", "O", "O", "O", "O", "O", "O", "O", "O", "O", "Ga", "Ga", "Ga", "Ga", "Ga", "Ga", "Ga", "Ga", "O", "O", "O", "O", "O", "O", "O", "O", "O", "O", "O", "O", "Ga", "Ga", "Ga", "Ga", "Ga", "Ga", "Ga", "Ga", "O", "O", "O", "O", "O", "O", "O", "O", "O", "O", "O", "O", "Ga", "Ga", "Ga", "Ga", "Ga", "Ga", "Ga", "Ga", "O", "O", "O", "O", "O", "O", "O", "O", "O", "O", "O", "O", "Ga", "Ga", "Ga", "Ga", "Ga", "Ga", "Ga", "Ga", "O", "O", "O", "O", "O", "O", "O", "O", "O", "O", "O", "O", "Ga", "Ga", "Ga", "Ga", "Ga", "Ga", "Ga", "Ga", "O", "O", "O", "O", "O", "O", "O", "O", "O", "O", "O", "O", "Pt", "Pt", "Pt", "Pt", "Pt", "Pt", "Pt", "Pt", "Pt", "Pt", "Pt", "Pt", "Pt", "Pt", "Pt", "Pt", "Pt", "Pt", "Pt", "Pt", "Pt", "Pt", "Pt", "Pt", "Pt", "Pt", "Pt", "Pt", "Pt", "Pt", "Pt", "Pt", "Pt", "Pt", "Pt", "Pt", "Pt", "Pt", "Pt", "Pt", "Pt", "Pt", "Pt", "Pt", "Pt", "Pt", "Pt", "Pt", "Pt", "Pt", "Pt", "Pt", "Pt", "Pt", "Pt", "Pt", "Pt", "Pt", "Pt", "Pt", "Pt", "Pt", "Pt", "Pt", "Pt", "Pt", "Pt", "Pt", "Pt", "Pt", "Pt", "Pt", "Pt", "Pt", "Pt", "Pt", "Pt", "Pt", "Pt", "Pt"], "positions_angstrom": [[-5.7, 4.509, 5.843], [-16.534, -1.121, 5.843], [-7.867, 1.117, 5.842], [-18.702, -4.513, 5.842], [-2.08, 0.945, 5.85], [-14.282, 0.945, 5.85], [-10.122, -0.947, 5.85], [-22.324, -0.947, 5.85], [-4.823, 3.044, 5.566], [-15.657, -2.587, 5.566], [-8.747, 2.581, 5.566], [-19.581, -3.049, 5.566], [-24.006, -1.414, 5.524], [-11.804, -1.414, 5.524], [-12.6, 1.412, 5.524], [-0.398, 1.412, 5.524], [-8.323, -0.578, 5.501], [-20.525, -0.578, 5.501], [-3.879, 0.574, 5.5], [-16.081, 0.574, 5.5], [-11.604, 1.645, 7.02], [-22.439, -3.985, 7.02], [-1.965, 3.984, 7.02], [-12.8, -1.646, 7.02], [-8.916, 3.665, 7.067], [-19.751, -1.966, 7.067], [-4.653, 1.963, 7.068], [-15.488, -3.667, 7.068], [-10.246, 0.399, 7.186], [-22.448, 0.399, 7.186], [-1.957, -0.401, 7.186], [-14.159, -0.401, 7.186], [-6.508, 1.296, 7.074], [-18.71, 1.296, 7.074], [-5.693, -1.298, 7.073], [-17.896, -1.298, 7.073], [-2.647, 2.23, 7.177], [-14.849, 2.23, 7.177], [-9.554, -2.232, 7.177], [-21.756, -2.232, 7.177], [-4.714, -1.15, 8.649], [-16.916, -1.15, 8.649], [-7.489, 1.15, 8.649], [-19.691, 1.15, 8.649], [-2.152, 0.874, 8.649], [-14.354, 0.874, 8.649], [-10.05, -0.874, 8.649], [-22.253, -0.874, 8.649], [-4.843, 3.133, 8.649], [-15.678, -2.498, 8.649], [-8.727, 2.498, 8.649], [-19.561, -3.133, 8.649], [-1.057, 4.171, 8.649], [-11.892, -1.46, 8.649], [-12.513, 1.46, 8.649], [-23.347, -4.171, 8.649], [-8.061, -0.622, 8.649], [-20.263, -0.622, 8.649], [-4.141, 0.622, 8.649], [-16.343, 0.622, 8.649], [-11.484, 1.604, 10.168], [-22.328, -3.903, 10.144], [-2.074, 3.986, 10.165], [-12.915, -1.72, 10.139], [-8.899, 3.643, 10.164], [-19.793, -1.91, 10.124], [-4.655, 1.932, 10.095], [-15.481, -3.716, 10.091], [-10.242, 0.254, 10.208], [-22.463, 0.371, 10.177], [-1.949, -0.3, 10.162], [-14.153, -0.372, 10.134], [-6.487, 1.32, 10.172], [-18.711, 1.373, 10.19], [-5.725, -1.346, 10.173], [-17.954, -1.325, 10.153], [-2.653, 2.221, 10.102], [-14.855, 2.15, 10.141], [-9.514, -2.254, 10.195], [-21.744, -2.14, 10.178], [-4.704, -1.103, 11.719], [-16.955, -1.178, 11.714], [-7.39, 1.054, 11.782], [-19.674, 1.278, 11.79], [-2.19, 0.94, 11.633], [-14.37, 0.725, 11.686], [-10.008, -0.996, 11.716], [-22.319, -0.642, 11.801], [-4.864, 3.188, 11.538], [-15.697, -2.482, 11.555], [-8.617, 2.395, 11.663], [-19.511, -2.983, 11.692], [-1.096, 4.328, 11.718], [-11.856, -1.549, 11.652], [-12.552, 1.323, 11.668], [-23.421, -4.079, 11.63], [-7.995, -0.714, 11.744], [-20.31, -0.455, 11.755], [-4.171, 0.656, 11.578], [-16.368, 0.58, 11.591], [-11.592, 1.452, 13.223], [-22.598, -3.71, 13.217], [-2.191, 4.111, 13.193], [-12.84, -1.793, 13.167], [-8.851, 3.552, 13.132], [-19.783, -1.763, 13.112], [-4.575, 2.033, 12.969], [-15.435, -3.723, 12.936], [-10.221, 0.221, 13.158], [-22.537, 0.743, 13.146], [-2.265, -0.34, 13.09], [-14.315, -0.684, 13.041], [-6.227, 1.21, 13.21], [-18.604, 1.674, 13.238], [-5.602, -1.605, 13.231], [-17.976, -1.068, 13.216], [-2.712, 2.354, 12.916], [-14.899, 2.081, 13.024], [-9.447, -2.473, 13.087], [-21.804, -1.999, 13.142], [-8.306, 1.987, 15.336], [-8.958, 4.75, 15.379], [-10.884, 2.911, 15.345], [-12.757, 0.887, 15.329], [-11.514, 5.625, 15.266], [-13.502, 3.666, 15.434], [-15.495, 1.809, 15.21], [-17.408, -0.649, 15.2], [-16.106, 4.732, 15.131], [-18.252, 2.202, 15.295], [-20.04, 0.126, 15.396], [-22.016, -1.754, 15.345], [-20.817, 3.014, 15.406], [-22.585, 0.927, 15.28], [-24.652, -0.916, 15.444], [-26.717, -2.765, 15.342], [-25.276, 1.927, 15.311], [-27.221, 0.055, 15.119], [-6.296, 3.909, 15.21], [-7.058, 6.629, 15.278], [-6.659, 2.148, 17.578], [-7.362, 4.956, 17.584], [-9.339, 3.032, 17.605], [-11.278, 1.061, 17.575], [-10.031, 5.868, 17.57], [-11.968, 3.884, 17.616], [-13.971, 1.889, 17.586], [-15.915, -0.126, 17.423], [-14.668, 4.747, 17.57], [-16.583, 2.709, 17.461], [-18.495, 0.667, 17.591], [-20.496, -1.339, 17.622], [-19.189, 3.487, 17.582], [-21.168, 1.466, 17.583], [-23.118, -0.491, 17.603], [-25.112, -2.487, 17.594], [-23.794, 2.306, 17.568], [-25.806, 0.376, 17.576], [-27.788, -1.55, 17.477], [-28.434, 1.191, 17.455], [-5.115, 2.475, 19.775], [-5.799, 5.29, 19.775], [-7.761, 3.32, 19.775], [-9.723, 1.349, 19.775], [-8.445, 6.135, 19.775], [-10.407, 4.164, 19.775], [-12.368, 2.194, 19.775], [-14.33, 0.223, 19.775], [-13.052, 5.009, 19.775], [-15.014, 3.038, 19.775], [-16.976, 1.068, 19.775], [-18.937, -0.903, 19.775], [-17.66, 3.883, 19.775], [-19.621, 1.912, 19.775], [-21.583, -0.058, 19.775], [-23.545, -2.029, 19.775], [-22.267, 2.757, 19.775], [-24.229, 0.786, 19.775], [-26.19, -1.185, 19.775], [-26.874, 1.631, 19.775], [-8.187, 1.724, 22.042], [-8.871, 4.54, 22.042], [-10.833, 2.569, 22.042], [-12.794, 0.598, 22.042], [-11.517, 5.384, 22.042], [-13.478, 3.414, 22.042], [-15.44, 1.443, 22.042], [-17.402, -0.528, 22.042], [-16.124, 4.258, 22.042], [-18.086, 2.288, 22.042], [-20.047, 0.317, 22.042], [-22.009, -1.654, 22.042], [-20.731, 3.132, 22.042], [-22.693, 1.161, 22.042], [-24.654, -0.809, 22.042], [-26.616, -2.78, 22.042], [-25.338, 2.006, 22.042], [-27.3, 0.035, 22.042], [-6.225, 3.695, 22.042], [-6.909, 6.51, 22.042]]}, "run_times": ["search of a film's placings with PET-MAD (200 atoms): 121 s on 16 vCPUs (Intel Xeon).", "r²SCAN+rVV10 relaxation of a slab, 5 runs (80 to 200 atoms): 61 to 667 s each on 16 vCPUs (AMD EPYC, Intel Xeon).", "r²SCAN+rVV10 levels of a slab (200 atoms): 158 s on 16 vCPUs (AMD EPYC)."]}